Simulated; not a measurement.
{"material": "amorphous Hf₈₂Al₁₈ oxide", "family": "amorphous high-κ oxides", "design": {"base": "Hf", "second": "Al", "second_percent": 18, "third": null, "third_percent": 0, "fourth": null, "fourth_percent": 0, "nitrogen": 0}, "nominal_atomic_percent": {"Al": 6.19, "Hf": 28.18, "O": 65.64}, "method": "One cell of this glass, which learned potentials quenched from the melt and DFT then relaxed. One cell's values scatter about the glass's. Springs kept the hot anions from pairing. So fast a quench leaves more disorder than a real glass has, and the composition may really crystallise or unmix. VASP then calculated the cells in r²SCAN+rVV10 at one k-point, without spin. A cell counts as relaxed if no force is over 0.15 eV/Å. A learned potential proposes how the ions follow a strain or a field, and directions in which it slides are pinned. That can leave one cell's modulus a fifth too high. The moduli are Voigt's averages, an upper bound. Neighbours are counted within 1.32 times the cation's usual distance to its three nearest anions, and their means are over the cations. The mean bond length averages each kind of bond's median. The formation energy is from the elements' crystals and molecules, whose runs had their own cutoff and k-meshes, with no correction. The electrons' responses are plain r²SCAN's. The spectrum is of independent electrons on a finer mesh, with the empty bands raised by HSE06's shift. Tauc's line is fitted where α is 30,000 to 200,000 per cm, and no gap is given where it ends well below the cells' lowest transitions. The index is at 633 nm, from ε∞ in a finite field, with that spectrum's dispersion.", "check_against_measurements": {"summary": "Against measurements on dense films and bulk glasses of oxides and oxynitrides, this method's mean error, and its root-mean-square error in a change, were: density 1% low and 5% (45 cases); Young's modulus 18% low and 21% (29 cases); index 1% high and 3% (34 cases); dielectric constant κ 3% low and 37% (76 cases); Tauc gap 13% low and 23% (31 cases, and 1 with no value). Over amorphous materials of all sorts, they were 1% high and 2% for 50 bond lengths, and 1% high and 13% for 53 coordination numbers. No formation energy or thermal conductivity was compared.", "properties": {"density": {"bar": "met", "least_change_taken_as_resolved": "12%"}, "Young's modulus": {"bar": "missed, with an error in a change of 21% (23% among films), against a bar of 11% and 64% for predicting no change", "least_change_taken_as_resolved": "26%"}, "refractive index": {"bar": "missed, with an error in a change of 4.1% among films, against a bar of 3.5% and 19% for predicting no change", "least_change_taken_as_resolved": "7%"}, "dielectric constant κ": {"bar": "missed, with an error in a change of 37% (45% among films), against a bar of 15% and 90% for predicting no change", "least_change_taken_as_resolved": "57%"}, "Tauc gap": {"bar": "missed, with an error in a change of 23%, against a bar of 9% and 39% for predicting no change", "least_change_taken_as_resolved": "26%"}, "mean bond length": {"bar": "missed, with an error in a change of 2.7% among films, against a bar of 2% and 22% for predicting no change", "least_change_taken_as_resolved": "4%"}, "mean coordination number": {"bar": "missed, with an error in a change of 13% (15% among films), against a bar of 10% and 69% for predicting no change", "least_change_taken_as_resolved": "17%"}}}, "atoms_in_the_cell": {"Al": 6, "Hf": 28, "O": 65}, "density_g_per_cm3": 8.321, "youngs_modulus_gpa": 150.906, "mean_coordination": 6.059, "mean_bond_length_angstrom": 2.073, "formation_energy_ev_per_atom": -3.629, "bulk_modulus_gpa": 138.843, "shear_modulus_gpa": 57.211, "failures": [], "structure_from_the_learned_potential": {"cubic_cell_side_angstrom": 10.75, "positions_angstrom": {"Al": [[5.004, 1.348, 6.999], [5.233, 8.719, 10.36], [8.335, 6.845, 3.534], [7.286, 8.867, 5.864], [5.397, 2.196, 4.381], [10.637, 5.653, 5.035]], "Hf": [[4.794, 7.131, 7.399], [3.928, 8.391, 4.752], [8.399, 3.402, 4.014], [2.626, 0.899, 4.314], [6.426, 9.071, 2.697], [10.391, 1.397, 9.224], [9.435, 10.547, 4.362], [3.648, 0.9, 9.429], [1.416, 6.586, 7.248], [7.94, 2.255, 7.099], [3.107, 4.578, 4.865], [3.969, 6.816, 2.053], [4.174, 0.079, 1.605], [0.44, 2.54, 5.682], [0.735, 7.553, 2.516], [1.132, 9.169, 10.327], [10.355, 4.221, 1.016], [7.353, 10.474, 9.245], [0.385, 0.673, 2.044], [7.69, 1.568, 1.508], [9.615, 8.947, 7.813], [2.941, 3.223, 1.688], [9.614, 4.905, 8.641], [2.024, 9.837, 6.977], [2.926, 6.282, 10.012], [8.755, 7.619, 10.677], [6.381, 5.491, 5.326], [2.396, 3.612, 8.504]], "O": [[1.759, 1.809, 9.143], [6.317, 0.109, 1.676], [4.363, 6.259, 5.429], [9.304, 7.093, 8.716], [6.386, 1.719, 5.844], [9.055, 0.569, 2.432], [5.321, 10.471, 10.018], [0.518, 8.319, 6.761], [3.427, 4.919, 2.758], [4.099, 1.458, 5.475], [7.481, 9.13, 7.669], [1.616, 5.983, 5.206], [1.027, 5.239, 8.839], [4.112, 2.523, 8.184], [2.144, 2.962, 4.103], [10.05, 6.864, 3.904], [9.208, 9.418, 9.774], [3.957, 1.854, 0.491], [2.84, 10.174, 10.643], [0.612, 10.179, 8.505], [10.566, 8.137, 0.778], [9.087, 1.726, 5.267], [8.968, 0.566, 7.976], [6.418, 1.171, 8.168], [4.157, 1.83, 2.954], [2.714, 4.243, 10.598], [0.597, 5.613, 1.97], [6.349, 5.998, 7.214], [5.38, 7.422, 3.375], [4.574, 6.081, 0.374], [7.676, 3.973, 5.783], [10.717, 9.488, 3.12], [4.617, 9.967, 3.534], [2.59, 7.657, 3.344], [8.049, 3.774, 8.378], [2.283, 0.144, 2.368], [4.351, 7.781, 9.232], [9.134, 9.355, 5.874], [7.539, 7.264, 5.053], [5.047, 3.917, 4.819], [1.019, 2.643, 1.59], [1.684, 7.753, 9.033], [10.306, 4.032, 4.469], [2.011, 3.757, 6.524], [10.3, 5.672, 6.753], [3.018, 7.998, 6.671], [3.356, 5.652, 8.037], [2.291, 7.489, 0.837], [10.327, 3.299, 9.987], [8.914, 3.235, 1.943], [7.661, 5.23, 3.536], [9.208, 5.568, 10.71], [8.283, 1.221, 10.401], [3.796, 10.678, 7.657], [0.403, 1.119, 4.061], [6.807, 2.365, 3.231], [7.972, 7.796, 2.089], [7.409, 9.863, 4.245], [0.227, 0.272, 0.136], [1.512, 0.943, 6.265], [10.298, 2.762, 7.483], [4.745, 8.757, 1.291], [5.486, 8.647, 6.077], [2.435, 9.755, 5.0], [6.954, 8.504, 10.362]]}}, "structure_relaxed_by_dft": {"cubic_cell_side_angstrom": 10.735, "positions_angstrom": {"Al": [[5.006, 1.334, 6.987], [5.222, 8.709, 10.348], [8.316, 6.831, 3.528], [7.273, 8.86, 5.854], [5.391, 2.186, 4.373], [10.627, 5.644, 5.018]], "Hf": [[4.791, 7.119, 7.398], [3.915, 8.373, 4.748], [8.396, 3.383, 4.013], [2.631, 0.885, 4.298], [6.414, 9.062, 2.693], [10.378, 1.383, 9.211], [9.418, 10.53, 4.346], [3.655, 0.912, 9.415], [1.414, 6.582, 7.232], [7.933, 2.25, 7.094], [3.11, 4.577, 4.855], [3.954, 6.812, 2.04], [4.168, 0.075, 1.588], [0.45, 2.539, 5.67], [0.731, 7.552, 2.522], [1.122, 9.162, 10.312], [10.356, 4.217, 1.01], [7.345, 10.455, 9.245], [0.375, 0.706, 2.042], [7.665, 1.586, 1.498], [9.599, 8.929, 7.795], [2.938, 3.225, 1.692], [9.608, 4.888, 8.626], [2.019, 9.821, 6.977], [2.892, 6.284, 9.996], [8.746, 7.603, 10.661], [6.379, 5.472, 5.32], [2.384, 3.605, 8.499]], "O": [[1.763, 1.791, 9.128], [6.318, 0.1, 1.671], [4.362, 6.245, 5.436], [9.296, 7.081, 8.699], [6.389, 1.7, 5.831], [9.028, 0.575, 2.429], [5.31, 10.46, 10.025], [0.516, 8.314, 6.736], [3.426, 4.91, 2.764], [4.091, 1.46, 5.473], [7.464, 9.119, 7.659], [1.617, 5.98, 5.186], [1.025, 5.249, 8.837], [4.103, 2.531, 8.168], [2.139, 2.951, 4.109], [10.031, 6.848, 3.888], [9.202, 9.396, 9.761], [3.958, 1.863, 0.49], [2.833, 10.164, 10.612], [0.6, 10.168, 8.492], [10.549, 8.107, 0.774], [9.088, 1.723, 5.261], [8.959, 0.558, 7.96], [6.408, 1.167, 8.167], [4.155, 1.826, 2.949], [2.675, 4.238, 10.595], [0.619, 5.604, 1.97], [6.357, 5.996, 7.208], [5.364, 7.409, 3.373], [4.546, 6.058, 0.364], [7.667, 3.956, 5.78], [10.698, 9.474, 3.109], [4.597, 9.956, 3.525], [2.583, 7.643, 3.343], [8.038, 3.751, 8.394], [2.272, 0.158, 2.347], [4.328, 7.783, 9.225], [9.119, 9.337, 5.858], [7.524, 7.26, 5.041], [5.044, 3.904, 4.816], [1.014, 2.643, 1.594], [1.671, 7.759, 9.0], [10.298, 4.026, 4.453], [2.001, 3.771, 6.52], [10.289, 5.656, 6.736], [3.015, 7.982, 6.664], [3.343, 5.651, 8.031], [2.282, 7.506, 0.835], [10.349, 3.292, 9.969], [8.917, 3.222, 1.942], [7.648, 5.214, 3.536], [9.211, 5.556, 10.692], [8.297, 1.206, 10.389], [3.8, 10.661, 7.645], [0.41, 1.11, 4.058], [6.796, 2.357, 3.227], [7.956, 7.783, 2.083], [7.389, 9.854, 4.242], [0.223, 0.266, 0.139], [1.509, 0.942, 6.268], [10.283, 2.771, 7.476], [4.736, 8.74, 1.29], [5.479, 8.633, 6.066], [2.432, 9.742, 5.004], [6.943, 8.5, 10.348]]}}, "run_times": ["melt and quench on the learned potential PET-MAD-S 1.6, 3 runs (99 atoms): 6,828 to 7,754 s each on 4 vCPUs (AMD EPYC).", "r²SCAN+rVV10 relaxation in VASP, 6 runs (99 atoms): 297 to 427 s each on 16 vCPUs (AMD EPYC, Intel Xeon).", "r²SCAN response to a field in VASP, 4 runs (99 atoms): 801 to 1,621 s each on 16 vCPUs (AMD EPYC, Intel Xeon).", "r²SCAN+rVV10 force constants in VASP, 4 runs (99 atoms): 491 to 1,129 s each on 16 vCPUs (AMD EPYC, Intel Xeon).", "r²SCAN+rVV10 elastic constants in VASP, 6 runs (99 atoms): 698 to 1,763 s each on 16 vCPUs (AMD EPYC, Intel Xeon).", "HSE06 levels in VASP, 4 runs (99 atoms): 146 to 291 s each on 16 vCPUs (AMD EPYC, Intel Xeon).", "r²SCAN optical spectrum in VASP, 4 runs (99 atoms): 432 to 995 s each on 16 vCPUs (AMD EPYC, Intel Xeon).", "melt and quench on the learned potential PET-MAD-S 1.6 (with VASP's single points, to correct its pressure), 3 runs (99 atoms): 4,969 to 6,350 s each on 4 vCPUs (AMD EPYC)."]}